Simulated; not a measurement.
{"formula": "Lu2CoGa8", "space_group": "P4/mmm", "property": "plasma frequency and Fermi velocity", "method": {"name": "r²SCAN", "program": "The DFT code and BoltzTraP2 26.3.1", "known_error": "In our tests on 28 metals, its plasma frequencies missed the measured ones by 13% in the median and were mostly too high, most of all in the magnets Fe and FeSn, at 1.7 and 2.6 times the measured."}, "notes": ["BoltzTraP2 interpolated the bands from 702 irreducible k-points. The sums over the Fermi surface are at 300 K, without spin–orbit coupling. The plasma frequency is Drude's, unscreened. All electrons are taken to have one mean free path λ, which isn't calculated. Correlations that make electrons heavier are left out."], "values": {"plasma_frequency_eV": 5.19, "rms_fermi_velocity_1e5_m_per_s": 7.4, "resistivity_times_mean_free_path_1e-16_ohm_m2": 14.4, "lowest_plasma_frequency_eV": 3.54, "highest_plasma_frequency_eV": 5.84, "resistivity_times_mean_free_path_along_best_axis_1e-16_ohm_m2": 11.7, "resistivity_times_mean_free_path_along_worst_axis_1e-16_ohm_m2": 27.3}, "structure": {"cell": {"a": 4.149, "c": 10.829}, "sites": [["Lu", "2g", 0, 0, 0.3073], ["Co", "1a", 0, 0, 0], ["Ga", "2e", 0, 0.5, 0.5], ["Ga", "2h", 0.5, 0.5, 0.3037], ["Ga", "4i", 0, 0.5, 0.118]], "relaxed_in": "r²SCAN", "starting_structure": "a calculated one from the Materials Project"}, "ground_state": {"method": "r²SCAN", "program": "dft", "energy_above_hull_meV_per_atom": 0, "magnetic_order": "none"}, "notes_on_the_results": {"notes": ["The plasma frequency is 5.84 eV in the ab plane and 3.54 along c, with a root mean square of 5.19. On their own k-mesh, these sums have 0.32 states per eV and atom at the Fermi level.", "The resistivity times λ is 11.7 × 10⁻¹⁶ Ω m² in the ab plane and 27.3 along c, with a harmonic mean of 14.4."]}, "run_times": {"this_property": ["r²SCAN single point with band energies (11 atoms, 256 k-points, bands at 50 k-points): 26 s on 4 vCPUs (AMD EPYC).", "r²SCAN single point with band energies, 6 runs (11 atoms, 256 k-points): from 8 s (bands at 126 k-points) to 31 s (bands at 702 k-points) on 16 vCPUs (AMD EPYC), summing to 1.8 min.", "BoltzTraP2, band interpolation and Boltzmann transport, 4 runs (11 atoms, 6 bands): from 6 s (50 irreducible k-points) to 8 s (702 irreducible k-points) on 4 vCPUs (Intel Xeon), summing to 28 s.", "Together these used 32 vCPU-minutes."]}}